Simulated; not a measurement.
{"formula": "Cu2HgSiTe3Se", "space_group": "Cm", "property": "point defect", "of": {"defect": "interstitial H"}, "method": {"name": "HSE06 supercell at one k-point, with the atoms held where r²SCAN+rVV10 left them after a search in PBEsol, and corrected for its size", "program": "VASP 6.6.1, with our DFT code for the band gap and the permittivities, and pydefect 0.10.1 for the correction", "known_error": "Hydrogen's levels were 0.09 eV from measured ones on average in eight semiconductors."}, "notes": ["Charges from +1 to −1 were calculated, in a supercell of 48 atoms whose images lie 11.1 Å apart. There, at one mean-value k-point, away from Γ, VASP relaxed twelve defect structures with PBEsol, and then, with r²SCAN+rVV10, the best at each charge that the defect held. A relaxation stops, often at its first step in the second functional, once it is predicted to gain under 4 meV more in the first or 8 meV in the second, and that gain is counted. One that runs out of steps may have up to 50 meV left. The size correction (after Kumagai and Oba) uses a static permittivity of 12.6 to 16.6 by axis, from our DFT code's perturbation theory with r²SCAN. That functional gives this crystal a direct gap of only 0.27 eV, so the permittivity is a rough one, from a coarse k-mesh that avoids the points of high symmetry.", "Only its likeliest places were calculated, so a lower one may have been missed. Only the nearest neighbours are listed, so longer bonds may be left out.", "The remaining notes are on the crystal's structure and ground state.", "r²SCAN+rVV10 puts Cu's and Ag's filled d levels too high, so such a compound's gap is typically 0.6 to 1.1 eV too narrow, and can close.", "With spin–orbit coupling a gap in r²SCAN+rVV10 is usually too narrow, so it needn't be nearer the real one than the gap without."], "values": {"host_band_gap_eV": 0.7, "stable_charges": [1, -1], "transition_levels": [{"charges": "+1/-1", "above_valence_band_eV": 0.46, "below_conduction_band_eV": 0.25}]}, "structure": {"cell": {"a": 8.51, "b": 8.543, "c": 7.121, "beta": 126.05}, "sites": [["Cu", "4b", 0, 0.2365, 0], ["Hg", "2a", 0.5011, 0, 0.4891], ["Si", "2a", 0.0069, 0, 0.4757], ["Te", "2a", 0.6368, 0, 0.2091], ["Te", "4b", 0.1328, 0.2275, 0.7585], ["Se", "2a", 0.0989, 0, 0.2275]], "relaxed_in": "r²SCAN+rVV10", "starting_structure": "a calculated one from the Open Quantum Materials Database"}, "ground_state": {"method": "r²SCAN+rVV10", "program": "our DFT code", "energy_above_hull_meV_per_atom": 23, "magnetic_order": "none"}, "notes_on_the_results": {"notes": ["VASP then ran HSE06 on three of the defect's structures and on the perfect cell, with the atoms held. Those are the states that were stable in r²SCAN or might become so, and the hybrid hasn't tested any other charge. The valence-band top is the perfect cell's highest level, moved by r²SCAN's step from its k-point to the true top, and the gap of 0.7 eV is HSE06's by our DFT code. Spin–orbit coupling is left out, and may narrow that gap by up to a few tenths of an eV.", "As the Fermi level rises through the gap, the defect's charge goes from +1 to −1. (+1/−1) lies 0.46 eV above the valence-band top and 0.25 eV below the conduction-band bottom. It takes more than one electron at once (negative U), and there the charge 0 lies 0.24 eV higher by a hydrogen-like estimate.", "Counting from the valence-band top, the study from r²SCAN+rVV10's energies, in the same gap, has (+1/−1) at 0.38 eV.", "At a charge of +1, it has 1 Se at 1.51 Å, and one Hg atom has moved 0.8 Å away from it. At a charge of −1, it has 1 Si at 1.46 Å, and one Si atom has moved 0.8 Å towards it."]}, "run_times": {"this_property": ["Our DFT code, r²SCAN single point, 2 runs (8 atoms): 12 s (48 k-points) and 28 s (200 k-points) on 4 vCPUs (AMD EPYC).", "Our DFT code, r²SCAN single point with band energies (8 atoms, 5×5×5 k-mesh, bands at 172 k-points): 15 s on 16 vCPUs (AMD EPYC).", "Our DFT code, r²SCAN single point with band energies, 3 runs (8 atoms): from 11 s (100 k-points, bands at 4 k-points) to 20 s (5×5×5 k-mesh, bands at 5 k-points) on 4 vCPUs, summing to 51 s.", "Our DFT code, HSE06 single point with band energies, 2 runs (8 atoms, 75 k-points): 2.1 min (bands at 2 k-points) and 2.1 min (bands at 5 k-points) on 16 vCPUs (AMD EPYC).", "Our DFT code, HSE06 single point (8 atoms, 75 k-points): 81 s on 16 vCPUs (AMD EPYC).", "Our DFT code, r²SCAN DFPT permittivity and Born charges with their ground state (8 atoms, 45 k-points): 13 min on 4 vCPUs (Intel Xeon 6975P-C).", "Our DFT code, r²SCAN DFPT Γ-point phonons with their ground state (8 atoms, 45 k-points): 39 min on 4 vCPUs (AMD EPYC 9R45).", "pydefect, finite-size charge corrections, 14 runs: 2 to 4 s each on 4 vCPUs, summing to 40 s.", "Its runs, timed or not, include those on the perfect crystal, and the semilocal search for the defect's structures."]}}